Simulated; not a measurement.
{"film": "TiN", "face": "TiN(100)", "precursor": "Ti(CH3)Cl3", "co_reactants": ["(CH3)2NNH2"], "about": "A calculated cycle of thermal atomic layer deposition (ALD), in growth on one face of the film itself, so it says nothing of nucleation on another material. Its values are calculated, and use a measurement only where they say so. The precursor and the process may never have been tried, and volatility wasn't calculated. * marks an adsorbed species, (g) a gas and (s) a solid. Formulas show which atoms are joined, and no multiple bonds.", "caveat": "In rev-vdW-DF2's tests of this slab with Cl, CO and an adatom, a finer k-mesh than the energies' moved an energy of adsorption by up to 0.03 eV (1.4%), a wider cell (where the site was the same) by 0.010 eV (0.5%), and more held layers by 0.12 eV (6.2%), where the percentages are of those energies' mean size. Its low work function can bring the program's warning of density in the vacuum, but 7.5 Å more vacuum moved the energies of NH₃, NH₂ and Br by under 0.001 eV (0.1% of their binding). Vibrations are taken on a rigid slab, so by the reduced mass the stretch of a bond to one of its N, other than H's, can be a quarter or more too low.", "series": ["Thermal ALD on TiN(100) with (CH3)2NNH2, in which the metal's precursor changes", "Thermal ALD on TiN(100) from Ti(CH3)Cl3, in which the co-reactant changes", "Thermal ALD from Ti(CH3)Cl3 and (CH3)2NNH2, in which the film or its face changes"], "conditions": "Ti(CH3)Cl3 at 10 Pa for 2 s, then (CH3)2NNH2 at 100 Pa for 10 s, each followed by 5 s in vacuum.", "method": {"slab": "The slab was cut from the crystal at rev-vdW-DF2's lattice (a = 4.230 Å), and is 6.4 Å thick, with its lowest 50% of atoms held and N and Ti outermost. In rev-vdW-DF2 it had the lowest surface energy of 6 endings with the film's own formula, of 6 low-index faces that aren't polar, each in its smallest cell.", "dft": "Plane-wave PAW DFT in our DFT code. Each adsorbed fragment and each step was calculated alone on a slab about 11 to 14 Å wide. Learned potentials proposed poses and paths, and rev-vdW-DF2 gave the structures and the adsorbates' harmonic vibrations. r²SCAN+rVV10, optB88-vdW and RPBE are single points on those. optB88-vdW is close kin to rev-vdW-DF2, so their agreement shows little. RPBE has no dispersion, and can leave a molecule unbound on those structures, which acts as a false barrier to its landing, so its kinetics means little for bulky precursors.", "network": "The steps were listed by rule: the loss of each ligand, the scissions of small fragments, chosen transfers of H and of ligands, and the ways to volatile products. A step outside that list may be faster. A metal complex or silane that any of our cycles doses is taken only in the pose in which it lands, even where a step makes it on the face. Some have a form that is lower by 0.2 to about 2 eV, so such a step can be far too slow. A larger ligand breaks down only by the one or two routes that a rough search with the learned potential PET-MAD found easiest, and takes H in one order. That choice matters: for one Ru precursor, adding other cycles' carbon fragments cut the growth 7 to 600 times, and the precursor's own deposition thousands of times. On a nitride the metal can also take one NH3, or a fragment of it, which may have fewer H as ligands leave. It keeps that while its other ligands leave in one assumed order. The metal and its N then join a nitride as at a kink, bare or with one adsorbed O, or in the further run with one halogen, and nitrides can grow in every run. No N bridges two adsorbed metal atoms, and the slab's own N can be bonded to, but leaves only by way of the solid. An amine or a hydrazine gives the metal N only by breaking on the face. For crowding, species with only N, H and the metal count as a co-reactant's, whichever reactant brought their N.", "rates": "Harmonic transition-state theory, on the adsorbates' own modes less a saddle's lowest, with those under 50 cm⁻¹ raised to that, and ideal gases with their full entropy. There's no tunnelling, and equivalent paths count once. Diffusion and a molecule's landing in its adsorbed state are assumed to have no barrier. An atom joins or leaves a solid, with no barrier, as a bare adatom. On a flat face a lone one usually lies well above the solid, so the last ligand may leave more easily at a real step or island. A metal atom can also do so with one of the face's O, as at a kink, and in a further run with one halogen. Either can give etching, which may or may not be real. Where DFT's layers of a compound film's own elements, or of Al or Zn, gather into islands, atoms also pass straight between those and the solids, which can speed etching as well as growth, though a step's values are a lone adatom's. Other atoms first have to leave theirs.", "simulation": "Our own mean-field rate equations, with 15 sites a nm² and nothing fitted to measurements, ran from the clean face for up to 100 cycles. Residues can go on building up for thousands, so even a growth that isn't marked as still changing may later fall, or stop. By-products never return, one with a metal, Si or B but no C or H leaves no faster than its vapour pressure in that functional allows (where it isn't also a reactant, and the calculated solids and 100 Pa of O2 can make it up; RPBE's is often many powers of ten above the others', and can give false etching), and the face keeps its structure. In a cycle, residues stay on top and block the face, and a solid that their chemical potentials favour is only noted. The precursor was also run by itself, on the steps that all its cycles on this face share, and once more with its metal's carbides, nitrides, oxides and phosphides free to grow and one atomic layer of the film within reach. Any carbon of its own can also become graphite, with no barrier, in a third such run, and in no other. In those three its own O, and its N except on a nitride, are crowded as its other fragments are. No other solid has a surface of its own, so the model can miss the growth of an oxide that ends a real window. The cycles ended sooner only where they repeated exactly, or were very slow to integrate. Any others are marked as still changing if their deposit varied by over 5% plus 0.005 atoms a nm² in the last 30, unless they swing. A swing's mean can depend on the time steps. The metal and each calculated compound of the film's two elements can grow, with no barrier to nucleation or to mixing, though a bare metal atom reaches a compound only through its pure solid, and one atomic layer of the earlier film can react in each cycle, or in the whole of a reactant's run by itself. Many windows rest on that depth. Bare foreign adatoms that are under 1e-20 a site name no solid, unless the face also holds islands of them, or bare carbon chains.", "crowding": "A fragment's binding weakens as in DFT's layers of it, or of one with the same two or more atoms other than H, and steeply beyond the densest, which a small cell can make too sharp for a large ligand. Any other, and NH3, is raised by the layer's spreading pressure times its van der Waals footprint, and if it's volatile by at most its binding. Any attraction in DFT's layers is left out, unless single atoms gather into islands. A gas with a calculated vapour pressure counts as volatile above 1e-4 Pa, a sharp switch that can itself start or stop the growth. Only this cycle's own layers lend their curves, so another cycle on this face may crowd the same fragment differently. A molecule that may lie on top of the layer takes almost no room, so one that evaporates slowly can pile up past a layer. A metal complex's saddle is raised as its reactants are, and any other by the mean of its two sides. There are no hydrogen bonds between unlike species, so NH3 and H2O are hindered too much. In 5678 of our rev-vdW-DF2 calculations of a fragment or a saddle in a layer of another, made after this rule was chosen, the mean rise was 0.52 eV, and 0.80 eV by this rule, whose mean error was 0.50 eV (77% of the rises' mean size). 40% of those layers were of O, CO, Cl or F, and 75% on pure metals. A full layer can jam, since a step's products need their whole size in it, which can give a false lack of growth. Growth can be very sensitive to those sizes: making one residue 7% smaller cut one cycle's a hundredfold, and giving fragments that differ only in H their own sizes, in place of one, moved some onsets by over 200 K, in several functionals alike. The model also assumes that H crowds only H, that bare metal atoms crowd only each other, that a co-reactant's own O, N, halogen, Si, B, Al or Zn species crowd only each other (but for O beside a halide or oxide precursor), and that all the rest crowd each other. In DFT's layers those groups do crowd each other. The assumption stands in for a real layer's defects and for reactions on top of it, so the groups' amounts can add up to more than a real face holds. One further run has a single group. Where a layer was calculated in two cells, and its lone fragment binds more strongly in the wider one than in the narrower, that gain is left out, as is any smaller repulsion."}, "checks_against_measurements": ["This model missed our pass mark against published processes (70% of each outcome right, and temperatures within 50 K, better than guessing their median and 75% in order). So did an earlier version, whose cases guided its changes. It ran at its own doses, on flat faces, and is fitted to no case, but wasn't built blind to any. Growth counted, self-limited or not, at any temperature that the paper tried, unless one foreign solid stayed favoured. The figures are rev-vdW-DF2's. Its new cases are too few for a pass. Of 6 processes that grew the metal, it grew it in 3, but all of those are just old cases with one more dose. In 6 that grew an oxide or a nitride, it grew no metal, but nothing else either. For 7 precursors, its temperatures of decomposition were a mean 219 K from the published ones (42% of the absolute temperature; +162 K with its sign), or 120 K (23%; +40 K) if their carbon can become graphite, against 85 K for guessing their median. Many of the published ones are only upper bounds, and one is disputed. On the old cases, which are no test of the changes, it grew the metal in 19 of the 24 that did (RPBE in 4, and rev-vdW-DF2 in 2 if every adsorbate crowds every other), and wrongly in 3 of the 11 that didn't. It was off by 78 K (16%; +58 K) in 18 lowest reported temperatures of growth, against 47 K for guessing, and by 267 K (50%; +255 K) in 8 of decomposition, or 126 K (24%; +37 K) with graphite, against 86 K. Temperatures outside 50 to 650 °C count as those ends, and without graphite 9 of the 15 precursors didn't decompose below 650 °C. Most of the processes that grew the metal burn the ligands of Ru, Rh or Ir, and none confirms the model's growth from a chloride, or of a silicide or an aluminide.", "The model also missed our pass mark on published processes for Co, Cu, Ni, Pt, W and four nitrides, with no silicide or aluminide among them. They were listed beforehand, but the model was then changed after runs on closely related cycles, and a few weren't calculated. In rev-vdW-DF2 it grew the metal in 13 of 15 that did (7 if every adsorbate crowds every other, and 4 in RPBE), though two of those were only a Cu precursor's own decomposition. The count stayed at 13 until more of nitrogen's steps were added, which made it 14, but that came after these results had been seen, so the gain is no test. It grew the metal in just 2 of 12 more that had been set aside as poorer tests. It grew a conducting nitride in 2 of 10 that did, and only from 450 °C. Of 28 that gave an oxide, another nitride or nothing, it wrongly grew the conductor in 11 (4 with that crowding), and nothing in 14. With O₂ or O₃ as the only co-reactant, all 12 processes of Co, Cu, Ni and W really gave oxides, but it gave the metal in 7. It was off by a mean 122 K (23% of the absolute temperature; +89 K with its sign) in 11 lowest reported temperatures of growth, most of all on the nitrides, against 79 K for guessing their median. In 11 temperatures of decomposition, many only bounds and none on Cu or Ni, it was off by 264 K (51%; +264 K), or 135 K (26%; +84 K) with graphite, against 66 K. Those figures count as 650 °C the 2 that didn't grow below that, and the 7 that didn't decompose (1 with graphite).", "Against the tabulated enthalpies of 26 whole reactions of 12 precursors (halides, carbonyls and RuO₄), for each molecule of precursor, the mean absolute error was 1.57 eV (47% of the mean size) in rev-vdW-DF2, 1.59 (47%) in r²SCAN+rVV10, 1.94 (57%) in optB88-vdW and 1.76 (52%) in RPBE. Every one was too far uphill in every method, so the methods' spread doesn't show this error. VASP repeated three of them in all but RPBE, and was a further 0.05 to 0.36 eV uphill (2% to 13% of the error). In rev-vdW-DF2, 93 differences between them of over 0.3 eV (5.1 on average) were 15% off, and 95% had the right sign. So rev-vdW-DF2 missed our pass mark (0.5 eV and 15%). For 3 that burn two precursors' ligands, the mean absolute error was 5.53 eV (8.9% of the mean size) in rev-vdW-DF2, 4.46 (7.1%) in r²SCAN+rVV10, 5.67 (9.1%) in optB88-vdW and 4.88 (7.8%) in RPBE. So rev-vdW-DF2 missed our pass mark (the same).", "Against 15 barriers of small molecules on Ru, Rh, Ir and NiAl, derived from measurements (three are those of functionals that match molecular beams, one of them RPBE), the mean absolute error was 0.41 eV (46% of the mean size) in rev-vdW-DF2, 0.50 (55%) in r²SCAN+rVV10, 0.35 (39%) in optB88-vdW and 0.16 (18%) in RPBE. On average rev-vdW-DF2 put the 7 from the gas 0.56 eV (77%) too low, the 5 splittings on the surface 0.29 eV (31%) too low and the 3 recombinations 0.28 eV (22%) too high. In rev-vdW-DF2, 29 differences between them of over 0.2 eV (0.87 on average) were 58% off, and 86% had the right sign. So rev-vdW-DF2 missed our pass mark (0.2 eV and 25%, with differences under 50% off and 85% right in sign). RPBE met it. Trends between faces are barely tested. No measured case had a halogen, a precursor or a large ligand, or was on Mo or a silicide.", "Against 9 binding energies of H, O and small molecules on Ru, Rh and Ir, derived from measurements, the mean absolute error was 0.33 eV (29% of the mean size) in rev-vdW-DF2, 0.49 (43%) in r²SCAN+rVV10, 0.33 (29%) in optB88-vdW and 0.29 (25%) in RPBE. In rev-vdW-DF2, all of them were too strong. RPBE's error is mostly that of NH₃ and two alkanes, which it binds too weakly or not at all. In rev-vdW-DF2, 7 differences between them of over 0.2 eV (0.61 on average) were 25% off, and 100% had the right sign. So rev-vdW-DF2 missed our pass mark (0.2 eV and 25%, with differences under 50% off and 85% right in sign). Trends between faces are barely tested. No measured case had a halogen, a precursor or a large ligand, or was on Mo or a compound."], "this_network": {"fragments": 93, "steps": {"with a saddle": 174, "with no saddle on their lowest proposed path": 2, "with an estimated top": 12, "dropped, since a fragment of theirs falls apart by itself": 2, "left out for want of a value": 2}, "layers": 13, "left_out": ["TiNCl3* + H* → TiNCl2* + HCl*", "Ti(NH2)Cl* + H* → Ti(NH2)* + HCl*"]}, "how_steps_are_given": "Each functional's list is the reaction energy and the barrier (electronic, in eV), and log10 of the rate constant per second at 200, 300 and 400 °C. All are for the bare face, and count from reactants that lie apart, so crowding changes them. A rate is the constant times each reactant's coverage, and a landing's is for one site at its dose's pressure. The bonds and the prefactor are rev-vdW-DF2's, and the prefactor goes with the electronic barrier at 300 °C. The lists of fastest steps rank only scissions, chosen transfers and desorption, and not additions or most other reverse steps, which may be faster.", "cycle": {"simulation": "rev-vdW-DF2's at 375 °C", "outcome": "self-limited growth", "its last cycle's balance for each Ti atom, to two figures, without traces but with side reactions, which an endless supply of gas can make huge": "16 Ti(CH3)Cl3(g) + 860000 (CH3)2NNH2(g) → TiN(s) + 3 TiCl4(g) + 12 TiCl3(g) + 3300 HN(CH3)2(g) + 860000 CH3NCH2(g) + 16 NHNH(g) + 110 H2(g) + 1100 N2(g) + 13 CH3(g) + 2.4 CH4(g) + 860000 NH3(g)", "doubt": "For its gases to leave at 375 °C, the model's crowding has to weaken their binding: TiCl4's by at least 1.3 eV. On a real face they may stay, or react in another way.", "route": "One closed route along that cycle's net flows, for one unit of TiN. Others run beside it, so its net reaction needn't be the balance.", "net": {"reaction": "4 Ti(CH3)Cl3(g) + 3/2 (CH3)2NNH2(g) → TiN(s) + 3 TiCl4(g) + 1/2 HN(CH3)2(g) + CH3NCH2(g) + 2 CH3(g) + 2 CH4(g) + 1/2 NH3(g)", "electronic energy, and free energy at 200, 300 and 400 °C with each gas at 1 bar, in eV": {"rev-vdW-DF2": [-1.77, -3.94, -4.33, -4.72], "r²SCAN+rVV10": [-1.98, -4.15, -4.54, -4.93], "optB88-vdW": [-1.84, -4.02, -4.41, -4.8], "RPBE": [-1.66, -3.83, -4.22, -4.61]}, "agreement": "The functionals agree on the sign at 300 °C, where they differ by up to 0.32 eV, or 7% of its mean size."}, "doses": [{"dose": "Ti(CH3)Cl3", "sum": "4 Ti(CH3)Cl3(g) + TiNCl3* → TiN(s) + 3 TiCl4(g) + Ti(CH2)Cl3* + 2 CH3(g) + CH4(g)", "steps": [{"step": "Ti(CH3)Cl3(g) → Ti(CH3)Cl3*", "times": "4", "rev-vdW-DF2": [-3.45, 0.0, 3.8, 3.8, 3.7], "r²SCAN+rVV10": [-3.93, 0.0, 3.8, 3.8, 3.7], "optB88-vdW": [-3.59, 0.0, 3.8, 3.8, 3.7], "RPBE": [-1.63, 0.0, 3.8, 3.8, 3.7]}, {"step": "Ti(CH3)Cl3* → Ti(CH2)Cl3* + H*", "rev-vdW-DF2": [1.05, 1.39, -1.0, 1.4, 3.1], "r²SCAN+rVV10": [0.87, 1.42, -1.3, 1.1, 2.8], "optB88-vdW": [0.95, 1.44, -1.6, 0.9, 2.6], "RPBE": [0.99, 1.44, -1.5, 0.9, 2.7], "bonds_at_the_saddle": "C–H 1.72 Å", "log10_prefactor": 13.6}, {"step": "Ti(CH3)Cl3* → TiCl3* + CH3*", "times": "2", "rev-vdW-DF2": [1.02, 1.51, -2.3, 0.5, 2.4], "r²SCAN+rVV10": [0.95, 1.65, -3.8, -0.7, 1.4], "optB88-vdW": [0.96, 1.5, -2.2, 0.6, 2.5], "RPBE": [0.71, 1.47, -1.8, 0.9, 2.8], "bonds_at_the_saddle": "Ti–C 3.72 Å", "log10_prefactor": 13.8}, {"step": "Ti(CH3)Cl3* + H* → TiCl3* + CH4*", "rev-vdW-DF2": [-0.04, 0.45, 8.0, 8.9, 9.5], "r²SCAN+rVV10": [0.14, 0.62, 6.2, 7.4, 8.2], "optB88-vdW": [0.02, 0.53, 7.1, 8.2, 8.9], "RPBE": [-0.4, 0.34, 9.2, 9.9, 10.3], "bonds_at_the_saddle": "Ti–C 2.25 Å, C–H 1.47 Å", "log10_prefactor": 12.8}, {"step": "TiNCl3* → TiNCl2* + Cl*", "rev-vdW-DF2": [0.31, 0.66, 5.9, 7.1, 8.0], "r²SCAN+rVV10": [0.33, 0.72, 5.3, 6.6, 7.5], "optB88-vdW": [0.3, 0.65, 6.0, 7.2, 8.1], "RPBE": [0.06, 0.59, 6.6, 7.7, 8.5], "bonds_at_the_saddle": "Ti–Cl 3.78 Å", "log10_prefactor": 12.9}, {"step": "TiNCl2* → TiNCl* + Cl*", "rev-vdW-DF2": [1.22, 1.48, -2.8, -0.1, 1.9], "r²SCAN+rVV10": [1.09, 1.57, -3.8, -0.9, 1.1], "optB88-vdW": [1.17, 1.46, -2.6, 0.1, 2.0], "RPBE": [1.03, 1.44, -2.4, 0.3, 2.1], "bonds_at_the_saddle": "Ti–Cl 3.98 Å", "log10_prefactor": 12.9}, {"step": "TiNCl* → TiN* + Cl*", "rev-vdW-DF2": [1.05, 1.18, -0.2, 2.0, 3.5], "r²SCAN+rVV10": [1.22, 1.37, -2.2, 0.3, 2.1], "optB88-vdW": [1.04, 1.17, -0.1, 2.1, 3.6], "RPBE": [1.05, 1.24, -0.9, 1.4, 3.1], "bonds_at_the_saddle": "Ti–Cl 3.76 Å", "log10_prefactor": 12.4}, {"step": "TiCl3* + Cl* → TiCl4*", "times": "3", "rev-vdW-DF2": [-0.96, 0.27, 9.1, 9.6, 9.9], "r²SCAN+rVV10": [-0.88, 0.43, 7.4, 8.2, 8.7], "optB88-vdW": [-0.92, 0.28, 8.9, 9.5, 9.8], "RPBE": [-0.67, 0.46, 7.1, 7.9, 8.5], "bonds_at_the_saddle": "Ti–Cl 3.87 Å", "log10_prefactor": 11.9}, {"step": "TiCl4* → TiCl4(g)", "times": "3", "rev-vdW-DF2": [3.84, 3.84, -21.9, -15.0, -10.1], "r²SCAN+rVV10": [4.39, 4.39, -27.7, -19.8, -14.2], "optB88-vdW": [4.0, 4.0, -23.6, -16.4, -11.3], "RPBE": [2.08, 2.08, -3.1, 0.5, 3.1], "log10_prefactor": 18.8}, {"step": "TiN* → TiN(s), as at a kink, with no saddle by assumption", "reaction_energy_eV": {"rev-vdW-DF2": -4.02, "r²SCAN+rVV10": -4.18, "optB88-vdW": -3.94, "RPBE": -3.71}}, {"step": "CH3* → CH3(g)", "times": "2", "rev-vdW-DF2": [1.82, 1.82, -2.9, 0.2, 2.4], "r²SCAN+rVV10": [1.85, 1.85, -3.3, -0.1, 2.2], "optB88-vdW": [1.88, 1.88, -3.5, -0.2, 2.0], "RPBE": [1.46, 1.46, 0.9, 3.4, 5.2], "log10_prefactor": 16.3}, {"step": "CH4* → CH4(g)", "rev-vdW-DF2": [0.17, 0.17, 11.9, 12.0, 12.1], "r²SCAN+rVV10": [0.23, 0.23, 11.3, 11.5, 11.7], "optB88-vdW": [0.22, 0.22, 11.4, 11.6, 11.7], "RPBE": [-0.11, 0.0, 13.0, 13.1, 13.1], "log10_prefactor": 13.5}]}, {"dose": "(CH3)2NNH2", "sum": "Ti(CH2)Cl3* + 3/2 (CH3)2NNH2(g) → TiNCl3* + 1/2 HN(CH3)2(g) + CH3NCH2(g) + CH4(g) + 1/2 NH3(g)", "steps": [{"step": "(CH3)2NNH2(g) → (CH3)2NNH2*", "times": "3/2", "rev-vdW-DF2": [-1.15, 0.0, 5.0, 5.0, 4.9], "r²SCAN+rVV10": [-1.3, 0.0, 5.0, 5.0, 4.9], "optB88-vdW": [-1.26, 0.0, 5.0, 5.0, 4.9], "RPBE": [-0.02, 0.0, -0.4, -0.2, 0.0]}, {"step": "(CH3)2NNH2* → CH3N(CH3)NH* + H*", "times": "3/2", "rev-vdW-DF2": [0.29, 0.7, 6.5, 7.5, 8.2], "r²SCAN+rVV10": [0.08, 0.67, 6.8, 7.8, 8.5], "optB88-vdW": [0.17, 0.72, 6.2, 7.3, 8.0], "RPBE": [0.23, 0.75, 5.8, 7.0, 7.8], "bonds_at_the_saddle": "N–H 1.47 Å", "log10_prefactor": 13.6}, {"step": "CH3N(CH3)NH* → N(CH3)2* + NH*", "times": "3/2", "rev-vdW-DF2": [-0.4, 0.96, 4.0, 5.7, 6.9], "r²SCAN+rVV10": [-0.61, 0.93, 4.3, 5.9, 7.1], "optB88-vdW": [-0.56, 0.87, 4.9, 6.4, 7.5], "RPBE": [-0.79, 0.92, 4.4, 6.0, 7.1], "bonds_at_the_saddle": "N–N 1.99 Å", "log10_prefactor": 14.1}, {"step": "N(CH3)2* → CH3NCH2* + H*", "rev-vdW-DF2": [1.05, 1.05, 2.9, 4.5, 5.7], "r²SCAN+rVV10": [1.1, 1.1, 2.2, 3.9, 5.2], "optB88-vdW": [1.01, 1.01, 3.1, 4.7, 5.8], "RPBE": [1.11, 1.14, 1.1, 3.1, 4.4], "bonds_at_the_saddle": "C–H 2.22 Å", "log10_prefactor": 13.7}, {"step": "Ti(CH2)Cl3* + H* → Ti(CH3)Cl3*", "rev-vdW-DF2": [-1.05, 0.34, 8.7, 9.4, 9.9], "r²SCAN+rVV10": [-0.87, 0.54, 6.5, 7.6, 8.3], "optB88-vdW": [-0.95, 0.49, 7.1, 8.0, 8.7], "RPBE": [-0.99, 0.45, 7.5, 8.4, 9.0], "bonds_at_the_saddle": "C–H 1.72 Å", "log10_prefactor": 12.4}, {"step": "Ti(CH3)Cl3* + H* → TiCl3* + CH4*", "values": "as above"}, {"step": "N(CH3)2* + H* → HN(CH3)2*", "times": "1/2", "rev-vdW-DF2": [-0.65, 0.46, 7.0, 8.0, 8.6], "r²SCAN+rVV10": [-0.45, 0.67, 4.9, 6.2, 7.1], "optB88-vdW": [-0.53, 0.62, 5.4, 6.6, 7.4], "RPBE": [-0.55, 0.59, 5.6, 6.8, 7.6], "bonds_at_the_saddle": "N–H 1.53 Å", "log10_prefactor": 12.0}, {"step": "HN(CH3)2* → HN(CH3)2(g)", "times": "1/2", "rev-vdW-DF2": [1.03, 1.03, 6.9, 8.6, 9.7], "r²SCAN+rVV10": [1.15, 1.15, 5.6, 7.5, 8.8], "optB88-vdW": [1.12, 1.12, 5.9, 7.7, 9.0], "RPBE": [0.19, 0.19, 13.0, 13.1, 13.1], "log10_prefactor": 17.6}, {"step": "CH3NCH2* → CH3NCH2(g)", "rev-vdW-DF2": [1.04, 1.04, 6.4, 8.1, 9.3], "r²SCAN+rVV10": [1.16, 1.16, 5.1, 7.0, 8.4], "optB88-vdW": [1.13, 1.13, 5.5, 7.3, 8.7], "RPBE": [0.27, 0.27, 13.0, 13.1, 13.1], "log10_prefactor": 17.3}, {"step": "CH4* → CH4(g)", "values": "as above"}, {"step": "2 NH* → NH2* + N*", "times": "1/2", "rev-vdW-DF2": [0.26, 1.02, 1.9, 3.6, 4.9], "r²SCAN+rVV10": [0.46, 1.25, -0.5, 1.6, 3.2], "optB88-vdW": [0.47, 1.26, -0.6, 1.5, 3.1], "RPBE": [0.64, 1.52, -3.4, -0.7, 1.2], "bonds_at_the_saddle": "N–H 1.25 Å, N–H 1.39 Å", "log10_prefactor": 12.6}, {"step": "NH2* + NH* → NH3* + N*", "times": "1/2", "rev-vdW-DF2": [0.68, 0.83, 3.1, 4.5, 5.5], "r²SCAN+rVV10": [0.97, 1.08, 0.4, 2.3, 3.6], "optB88-vdW": [0.91, 1.07, 0.5, 2.4, 3.7], "RPBE": [1.06, 1.3, -1.9, 0.4, 2.0], "bonds_at_the_saddle": "N–H 1.23 Å, N–H 1.40 Å", "log10_prefactor": 11.8}, {"step": "TiCl3* + N* → TiNCl3*", "rev-vdW-DF2": [-2.44, 0.02, 12.1, 12.1, 12.1], "r²SCAN+rVV10": [-2.66, 0.1, 11.2, 11.4, 11.5], "optB88-vdW": [-2.57, 0.03, 12.0, 12.0, 12.0], "RPBE": [-2.46, 0.14, 10.8, 11.0, 11.2], "bonds_at_the_saddle": "Ti–N 2.63 Å", "log10_prefactor": 12.3}, {"step": "NH3* → NH3(g)", "times": "1/2", "rev-vdW-DF2": [0.86, 0.86, 7.0, 8.4, 9.3], "r²SCAN+rVV10": [0.93, 0.93, 6.2, 7.7, 8.8], "optB88-vdW": [0.89, 0.89, 6.7, 8.1, 9.1], "RPBE": [0.37, 0.37, 12.2, 12.7, 13.0], "log10_prefactor": 15.9}]}]}, "competing_reactions": {"fastest_steps_of_each_reactant_and_ligand": {"Ti(CH3)Cl3*": [{"step": "Ti(CH3)Cl3* + H* → TiCl3* + CH4*", "values": "as above"}, {"step": "Ti(CH3)Cl3* → Ti(CH3)Cl2* + Cl*", "rev-vdW-DF2": [0.88, 1.08, 2.1, 4.1, 5.5], "r²SCAN+rVV10": [0.93, 1.14, 1.3, 3.5, 5.0], "optB88-vdW": [0.86, 1.06, 2.2, 4.2, 5.6], "RPBE": [0.6, 0.98, 3.1, 4.9, 6.2], "bonds_at_the_saddle": "Ti–Cl 3.79 Å", "log10_prefactor": 13.5}, {"step": "Ti(CH3)Cl3* → Ti(CH2)Cl3* + H*", "values": "as above"}, {"step": "Ti(CH3)Cl3* → Ti(CH3)Cl3(g)", "rev-vdW-DF2": [3.45, 3.45, -16.8, -10.6, -6.3], "r²SCAN+rVV10": [3.93, 3.93, -21.9, -14.8, -9.9], "optB88-vdW": [3.59, 3.59, -18.3, -11.9, -7.3], "RPBE": [1.63, 1.63, 2.6, 5.4, 7.4], "log10_prefactor": 19.7}], "(CH3)2NNH2*": [{"step": "(CH3)2NNH2* → N(CH3)2* + NH2*", "rev-vdW-DF2": [-1.31, 0.41, 9.6, 10.3, 10.7], "r²SCAN+rVV10": [-1.6, 0.46, 9.1, 9.8, 10.3], "optB88-vdW": [-1.46, 0.35, 10.2, 10.7, 11.1], "RPBE": [-1.65, 0.43, 9.4, 10.1, 10.5], "bonds_at_the_saddle": "N–N 1.82 Å", "log10_prefactor": 13.8}, {"step": "(CH3)2NNH2* → (CH3)2NNH2(g)", "rev-vdW-DF2": [1.15, 1.15, 6.5, 8.4, 9.7], "r²SCAN+rVV10": [1.3, 1.3, 4.9, 7.1, 8.6], "optB88-vdW": [1.26, 1.26, 5.3, 7.4, 8.9], "RPBE": [0.02, 0.02, 13.0, 13.1, 13.1], "log10_prefactor": 18.5}, {"step": "(CH3)2NNH2* → CH3N(CH3)NH* + H*", "values": "as above"}], "CH3*": [{"step": "CH3* → CH3(g)", "values": "as above"}, {"step": "CH3* → CH2* + H*", "rev-vdW-DF2": [1.52, 2.06, -9.0, -5.3, -2.8], "r²SCAN+rVV10": [1.59, 2.33, -11.9, -7.7, -4.8], "optB88-vdW": [1.57, 2.18, -10.3, -6.4, -3.7], "RPBE": [1.81, 2.42, -12.8, -8.5, -5.5], "bonds_at_the_saddle": "C–H 1.82 Å", "log10_prefactor": 12.7}]}, "the_precursor_alone": {"about": "One dose and purge of the precursor on the clean face at 400 °C, in rev-vdW-DF2's simulation.", "gases_given_off_less_taken_up_per_nm2": {"Ti(CH3)Cl3(g)": -31, "TiCl3(g)": 28, "CH3(g)": 27, "CH4(g)": 2.4, "TiCl4(g)": 0.51, "C2H2(g)": 0.11}, "left_on_each_nm2": {"Ti(CH2)Cl3*": 1.9, "TiCl2*": 0.3, "TiCl4*": 0.098, "Ti*": 0.085}, "doubt": "For its gases to leave at 400 °C, the model's crowding has to weaken their binding: TiCl4's by at least 1.2 eV. On a real face they may stay, or react in another way.", "one_of_its_routes": "Ti(CH3)Cl3(g) → TiCl3(g) + CH3(g)", "steps": [{"step": "Ti(CH3)Cl3(g) → Ti(CH3)Cl3*", "values": "as above"}, {"step": "Ti(CH3)Cl3* → Ti(CH3)Cl2* + Cl*", "values": "as above"}, {"step": "Ti(CH3)Cl2* → TiCl2* + CH3*", "rev-vdW-DF2": [0.67, 1.23, -0.5, 1.8, 3.4], "r²SCAN+rVV10": [0.56, 1.2, -0.2, 2.0, 3.6], "optB88-vdW": [0.59, 1.18, 0.1, 2.2, 3.8], "RPBE": [0.51, 1.27, -0.9, 1.4, 3.1], "bonds_at_the_saddle": "Ti–C 3.65 Å", "log10_prefactor": 12.6}, {"step": "TiCl2* + Cl* → TiCl3*", "rev-vdW-DF2": [-0.54, 0.37, 8.4, 9.1, 9.5], "r²SCAN+rVV10": [-0.53, 0.43, 7.6, 8.5, 9.0], "optB88-vdW": [-0.49, 0.38, 8.2, 8.9, 9.4], "RPBE": [-0.41, 0.52, 6.7, 7.7, 8.4], "bonds_at_the_saddle": "Ti–Cl 3.52 Å", "log10_prefactor": 12.3}, {"step": "TiCl3* → TiCl3(g)", "rev-vdW-DF2": [3.32, 3.32, -16.4, -10.5, -6.3], "r²SCAN+rVV10": [3.58, 3.58, -19.2, -12.7, -8.2], "optB88-vdW": [3.41, 3.41, -17.4, -11.2, -7.0], "RPBE": [1.82, 1.82, -0.5, 2.7, 4.9], "log10_prefactor": 18.8}, {"step": "CH3* → CH3(g)", "values": "as above"}]}, "by_thermodynamics": {"about": "Each reactant's most favourable overall reaction by itself or with the film, whatever its rate, among the calculated solids and this network's gases, by rev-vdW-DF2's free energy at 300 °C.", "Ti(CH3)Cl3": {"reaction": "Ti(CH3)Cl3(g) → 1/4 TiC(s) + 3/4 TiCl4(g) + 3/4 CH4(g)", "electronic energy, and free energy at 200, 300 and 400 °C with each gas at 1 bar, in eV": {"rev-vdW-DF2": [-0.89, -1.03, -1.05, -1.08], "r²SCAN+rVV10": [-0.85, -0.99, -1.01, -1.04], "optB88-vdW": [-0.85, -0.99, -1.02, -1.05], "RPBE": [-0.76, -0.9, -0.92, -0.95]}, "agreement": "The functionals agree on the sign at 300 °C, where they differ by up to 0.13 eV, or 13% of its mean size."}, "(CH3)2NNH2": {"reaction": "(CH3)2NNH2(g) → N2(g) + 2 CH4(g)", "electronic energy, and free energy at 200, 300 and 400 °C with each gas at 1 bar, in eV": {"rev-vdW-DF2": [-1.71, -3.26, -3.54, -3.81], "r²SCAN+rVV10": [-1.76, -3.32, -3.59, -3.87], "optB88-vdW": [-1.83, -3.38, -3.66, -3.94], "RPBE": [-2.3, -3.86, -4.13, -4.41]}, "agreement": "The functionals agree on the sign at 300 °C, where they differ by up to 0.59 eV, or 16% of its mean size."}}, "decomposition_in_the_gas": {"method": "Single points in Gaussian bases in our DFT code, on PBE0-D3(BJ) structures, for the single steps that a search with the learned potential OrbMol-v2 found likeliest. Saddles have transition-state theory's rates, and bonds that break without one a ceiling, from rejoining at every collision. The rates are for 10 Pa of the vapour in 100 Pa of N2, and are forward ones alone, so less is lost where the products rejoin. Surfaces, chains and routes of several steps aren't counted, and can be far faster. Against 5 measured rates of silanes' and aluminium alkyls' eliminations at high pressure, the rates were off by a mean factor of 18.1 in ωB97M-V, 19.8 in PBE0-D3(BJ) and 86.0 in r²SCAN-D4. As free-energy barriers, in ωB97M-V, 8 differences between them of over 0.2 eV (0.68 on average) were 29% off, and 100% had the right sign. So ωB97M-V missed our pass mark (tenfold, with differences under 50% off and 85% right in sign). No transition metal's rate was checked, nor the slowing at low pressure. These rates aren't in the simulation.", "Ti(CH3)Cl3": {"fastest_at_400_°C": "Ti(CH3)Cl3 → TiCl3 + CH3", "log10 of a ceiling on the calculated channels' forward rate per second at 200, 300 and 400 °C": {"ωB97M-V": [-5.4, -1.9, 0.3], "PBE0-D3(BJ)": [-5.9, -2.3, 0.0], "r²SCAN-D4": [-7.2, -3.2, -0.7], "ωB97M(2)": [-7.0, -3.1, -0.6], "CCSD(T)": [-7.2, -3.2, -0.7]}}, "(CH3)2NNH2": {"fastest_at_400_°C": "(CH3)2NNH2 → N(CH3)2 + NH2", "log10 of a ceiling on the calculated channels' forward rate per second at 200, 300 and 400 °C": {"ωB97M-V": [-9.6, -4.9, -1.7], "PBE0-D3(BJ)": [-8.5, -4.0, -1.1], "r²SCAN-D4": [-6.3, -2.5, 0.1], "ωB97M(2)": [-10.2, -5.3, -2.0], "CCSD(T)": [-9.4, -4.7, -1.6]}}}}, "simulated_growth": {"about": "Simulated every 25 °C. Growth is the metal's atoms a nm² in the last cycle, and counts from 0.15. It's unlimited, as in chemical vapour deposition, if it's over 30 or if a dose of the precursor by itself still deposits over a quarter as much after 200 to 1,900 s of it, on the shared steps, which lack any traps or routes that this cycle's add. That deposit may then still be changing, by tenfold or more. What one reactant deposits otherwise is named at about that share, and etching is a net loss of the metal. Such rates assume an endless supply of gas. Self-limited growth needn't be saturated, since the cycle may clear the residues that stop a reactant by itself. A window is where growth is self-limited, the metal's share of the deposit is within 9 at.% of the film's, the precursor doesn't go on depositing with its residues, and no foreign solid is named. One is named only if it's favoured at the end of every dose (in unlimited growth, of the precursor's), among the elements and the incomplete set of compounds, nearly all binary, that were calculated. The face also has to hold over one atom a nm² of each of its foreign elements, even if only in whole ligands, so a solid may be favoured within a window too. Of several, the one that gains most for each of its atoms is named, though another may be more stable. Where the cycles swing, and no solid passes that test in all of them, one that passes it in over half of them is named. All four functionals put every checked deposition from a halide, a carbonyl or RuO4 too far uphill, by about half of its enthalpy's mean size, so a lack of growth, or etching, may be false even where they agree.", "doubt": "On a nitride the model has only some of the states through which a real cycle may run, and the metal has to lose its halogens and organic ligands before it joins the film. That can decide the outcome, so a lack of growth may be false. Any metal from the precursor by itself grows at this compound face's rates, though it would soon cover the face, so such growth may be false. The precursor's carbon has no sink in the model's main runs, so any that stays shuts the face, and limits the growth by assumption. A lack of deposition by the precursor alone, or a window's upper end, is therefore no sign that it's stable. In the other limit, if its carbon can also become graphite with no barrier, which may be too easy, the precursor alone first goes on depositing at 425 °C in rev-vdW-DF2. Only bare C atoms and chains become graphite, so any other fragments can jam the face, and delay that by over 100 K.", "rev-vdW-DF2": {"outcomes": {"50 to 325 °C": "no growth of TiN", "350 to 425 °C": "self-limited growth", "450 to 500 °C": "unlimited growth, with solid C favoured", "525 to 650 °C": "unlimited growth, with solid TiC favoured"}, "°C": [100, 150, 200, 250, 300, 350, 400], "Ti in a cycle": [0, 0, 0, 0, 0, 0.23, 1.4], "N in a cycle": [0, 0, 0, 0, 0, 0.23, 1.4], "Ti from the precursor alone, with no sink for its carbon": [0, 0, 0, 0, 0, 0, 0.1], "Ti from the precursor alone, if its residues can form solids, and its carbon graphite, with no barrier": [0, 0, 0, 0, 0, 0, 0.1], "C left in broken ligands by its first dose": [0, 0.045, 0.66, 1.7, 2.1, 2.2, 2.0], "at_325_°C_where_the_cycles_give_no_growth": {"left_on_each_nm2": {"TiNCl2*": 2.5, "TiNCl3*": 0.34}, "most_limiting_step": "TiNCl* → TiN* + Cl*, in the dose and purge of (CH3)2NNH2. Its barrier on the bare face is 1.18 eV. Made ten times faster both ways, it raises the growth a few cycles later from 0.12 to 0.24, the most of 38 tried that pile up no residue. Over the last 20 of 200 more cycles the mean growth is 0.24 with that haste, and 0.12 without."}}, "r²SCAN+rVV10": {"outcomes": {"50 to 425 °C": "no growth of TiN", "450 to 525 °C": "self-limited growth", "550 to 600 °C": "unlimited growth, with solid C favoured", "625 to 650 °C": "unlimited growth, with solid TiC favoured"}, "°C": [100, 150, 200, 250, 300, 350, 400], "Ti in a cycle": [0, 0, 0, 0, 0, 0, 0], "N in a cycle": [0, 0, 0, 0, 0, 0, 0], "Ti from the precursor alone, with no sink for its carbon": [0, 0, 0, 0, 0, 0, 0], "Ti from the precursor alone, if its residues can form solids, and its carbon graphite, with no barrier": [0, 0, 0, 0, 0, 0, 0], "C left in broken ligands by its first dose": [0, 0.022, 0.51, 1.7, 2.2, 2.4, 2.4], "at_400_°C_where_the_cycles_give_no_growth": {"left_on_each_nm2": {"TiNCl3*": 1.6, "TiNCl2*": 1.1}, "most_limiting_step": "Cl* + H* → HCl(g), in the dose and purge of (CH3)2NNH2. Its barrier on the bare face is 1.84 eV. Made ten times faster both ways, it raises the growth a few cycles later from 0.003 to 0.008, the most of 28 tried that pile up no residue. Over the last 20 of 200 more cycles the mean growth is 0.012 with that haste, and 0.0025 without."}}, "optB88-vdW": {"outcomes": {"50 to 325 °C": "no growth of TiN", "350 to 450 °C": "self-limited growth", "475 to 575 °C": "unlimited growth, with solid C favoured", "600 to 650 °C": "unlimited growth, with solid TiC favoured"}, "°C": [100, 150, 200, 250, 300, 350, 400], "Ti in a cycle": [0, 0, 0, 0, 0, 0.29, 1.4], "N in a cycle": [0, 0, 0, 0, 0, 0.29, 1.4], "Ti from the precursor alone, with no sink for its carbon": [0, 0, 0, 0, 0, 0, 0.042], "Ti from the precursor alone, if its residues can form solids, and its carbon graphite, with no barrier": [0, 0, 0, 0, 0, 0, 0.046], "C left in broken ligands by its first dose": [0, 0.01, 0.36, 1.6, 2.2, 2.3, 2.2], "at_325_°C_where_the_cycles_give_no_growth": {"left_on_each_nm2": {"TiNCl2*": 2.5, "TiNCl3*": 0.48}, "most_limiting_step": "Ti(CH3)Cl3* → TiCl3* + CH3*, in the dose and purge of Ti(CH3)Cl3. Its barrier on the bare face is 1.50 eV. Made ten times faster both ways, it raises the growth a few cycles later from 0.0037 to 0.25, the most of 28 tried that pile up no residue. Over the last 20 of 200 more cycles the mean growth is 0.26 with that haste, and 0.0037 without."}}, "RPBE": {"outcomes": {"50 to 175 °C": "no growth of TiN", "200 to 300 °C": "no growth of TiN, with solid C favoured", "325 to 575 °C": "no growth of TiN", "600 to 650 °C": "unlimited growth, off the film's composition"}, "°C": [100, 150, 200, 250, 300, 350, 400], "Ti in a cycle": [0, 0, 0, 0, 0.014, 0.045, 0.1], "N in a cycle": [0, 0, 0, 0, 0.012, 0.041, 0.1], "Ti from the precursor alone, with no sink for its carbon": [0, 0, 0, 0, 0.027, 0.012, 0.028], "Ti from the precursor alone, if its residues can form solids, and its carbon graphite, with no barrier": [0, 0, 0, 0, 0.027, 0.013, 0.042], "C left in broken ligands by its first dose": [0, 0, 0.098, 0.58, 0.76, 0.52, 0.29], "at_400_°C_where_the_cycles_give_no_growth": {"left_on_each_nm2": {"NH*": 0.053}, "most_limiting_step": "TiCl4* → TiCl4(g), in the dose and purge of Ti(CH3)Cl3. Its barrier on the bare face is 2.08 eV. Made ten times faster both ways, it raises the growth a few cycles later from 0.1 to 0.55, the most of 30 tried that pile up no residue. Over the last 20 of 200 more cycles the mean growth is 0.55 with that haste, and 0.1 without."}}, "rev-vdW-DF2, if every adsorbate crowds every other": {"50 to 325 °C": "no growth of TiN", "350 to 400 °C": "self-limited growth", "425 to 525 °C": "unlimited growth, with solid C favoured", "550 to 650 °C": "unlimited growth, with solid TiC favoured"}, "rev-vdW-DF2, if a metal atom can join or leave the film with one halogen, as at a kink": {"50 to 250 °C": "no growth of TiN", "275 to 400 °C": "self-limited growth", "425 to 500 °C": "unlimited growth, with solid C favoured", "525 to 650 °C": "unlimited growth, with solid TiC favoured"}}, "one_simulated_cycle": {"about": "Cycle 6 of rev-vdW-DF2's simulation at 375 °C, on each nm². Only the largest amounts are given.", "doses": [{"dose": "Ti(CH3)Cl3", "gases_given_off_less_taken_up": {"Ti(CH3)Cl3(g)": -8.1, "CH3(g)": 6.8, "TiCl3(g)": 6.0, "TiCl4(g)": 1.5, "CH4(g)": 0.78, "C2H2(g)": 0.0071}, "left_after_its_purge": {"TiNCl2*": 2.2, "Ti(CH2)Cl3*": 0.45, "TiNCl3*": 0.085, "TiCl4*": 0.068}, "change_in_solids": {"TiN(s)": 0.32}}, {"dose": "(CH3)2NNH2", "gases_given_off_less_taken_up": {"(CH3)2NNH2(g)": -450000, "NH3(g)": 440000, "CH3NCH2(g)": 440000, "HN(CH3)2(g)": 1700, "N2(g)": 590, "H2(g)": 56, "NHNH(g)": 8.4}, "left_after_its_purge": {"TiNCl2*": 1.6, "TiNCl3*": 0.78, "Ti(NH)Cl3*": 0.26}, "change_in_solids": {"TiN(s)": 0.19}}]}, "simulated_window_up_to_400_°C": {"rev-vdW-DF2": "350 to 400 °C", "r²SCAN+rVV10": "none", "optB88-vdW": "350 to 400 °C", "RPBE": "none", "agreement": "The functionals disagree on whether there is one.", "rev-vdW-DF2, if every adsorbate crowds every other": "350 to 400 °C", "rev-vdW-DF2, if the steps whose tops weren't found have no barrier": "350 to 400 °C", "rev-vdW-DF2, if a metal atom can join or leave the film with one halogen, as at a kink": "275 to 400 °C", "what the precursor's own deposition leaves of each window if its carbon can also become graphite with no barrier": {"rev-vdW-DF2": "350 to 400 °C", "optB88-vdW": "350 to 400 °C"}, "caveat": "Within rev-vdW-DF2's window, a long dose of the precursor by itself favours solid C. It might go on decomposing on that solid, which the model can't show, so a real window may end far lower."}}